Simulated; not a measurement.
{"formula": "Ca5In2P6", "space_group": "Pbam", "property": "spin–orbit splittings at the band edges", "method": {"name": "r²SCAN with spin–orbit coupling", "program": "dft", "known_error": "In our tests on 11 semiconductors with no atom heavier than tellurium, r²SCAN's split-off energies were typically 5% under the measured ones (in Carrier and Wei, arXiv:cond-mat/0403409), while its gaps are usually too narrow, and its spin splittings have had only one test against measurement (Sakano et al., arXiv:1205.3005)."}, "notes": ["The bands, and so the gap, were made self-consistent with spin–orbit coupling, with no atom moved.", "The crystal has an inversion, which with time reversal keeps every level twofold, so no band's spins are split.", "Coordinates of k are in the reciprocal axes of the conventional cell."], "structure": {"cell": {"a": 11.22, "b": 13.04, "c": 4.158}, "sites": [["Ca", "2a", 0, 0, 0], ["Ca", "4g", 0.0883, 0.2528, 0], ["Ca", "4g", 0.1809, 0.5101, 0], ["In", "4h", 0.1667, 0.7154, 0.5], ["P", "4g", 0.1602, 0.826, 0], ["P", "4h", 0.0248, 0.4159, 0.5], ["P", "4h", 0.1518, 0.0991, 0.5]], "relaxed_in": "r²SCAN", "starting_structure": "a calculated one from the Alexandria database"}, "values": {"r²SCAN_gap_without_the_coupling_eV": 0.79, "r²SCAN_gap_with_the_coupling_eV": 0.79, "valence_top_at": "near k = (0.25, 0.5, 0)", "conduction_bottom_at": "near k = (0, 0.42, 0)", "valence_spin_splitting_meV": 0, "valence_spin_splitting_coefficient_α_eV_Å": 0, "conduction_spin_splitting_meV": 0, "conduction_spin_splitting_coefficient_α_eV_Å": 0}, "ground_state": {"method": "r²SCAN", "program": "dft", "energy_above_hull_meV_per_atom": 6, "magnetic_order": "none"}, "notes_on_the_results": {"notes": ["Without the coupling, neither edge is a threefold level that lies clear of the other bands, so no split-off energy is given.", "The remaining notes are on the crystal's structure and ground state.", "At its size, the gap in r²SCAN is typically 20 to 40% too narrow, by our tests, and can be under half the real one."]}, "run_times": {"this_property": ["r²SCAN+SOC single point with band energies (26 atoms, 32 k-points, with a search for the band edges over many further k-points): 33 s on 16 vCPUs (AMD EPYC)."]}}